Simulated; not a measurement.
{"formula": "MnB4O7", "space_group": "Cmcm", "property": "electronic permittivity and Born charges", "method": {"name": "HSE06 perturbation theory, with the ions held, on the structure from r²SCAN+U (U = 1.7 eV on Mn), in its magnetic order and averaged over that order's domains", "program": "dft", "known_error": "In our tests of HSE06 on 15 magnetic insulators, beside four in which it gave no value or didn't finish, the electronic permittivity was typically 6% from the measured one, and no crystal's mean error was much over 10%, except in two compounds of Eu, whose values were 20 and 51% too high."}, "notes": ["The indices and the reflectance, at normal incidence, hold well below the gap and above the vibrations, and the polarisability is by Clausius and Mossotti's relation. A single permittivity is a mean over directions, and the single index and the reflectance follow from the mean electronic permittivity. The principal indices are listed lowest first, and the birefringence is their spread.", "Tensors have x along a and y in the plane of a and b, and a Born tensor is that of the atom at its site's listed position, with a row for each direction of the field. An element's sites are numbered in the structure's order.", "The structure's stability wasn't tested in HSE06.", "The remaining notes are on the crystal's structure and ground state.", "A real form can lie above another if it is made at high pressure or temperature. DFT can also misrank two forms, as r²SCAN puts rutile above anatase, and hcp Co above bcc.", "In our tests on oxides of divalent Mn or Ni, the gap in r²SCAN with a U was mostly too narrow, by up to 1.8 eV.", "r²SCAN+U can choose the wrong magnetic order, or give one to a crystal that really has none."], "structure": {"cell": {"a": 10.888, "b": 6.65, "c": 5.191}, "sites": [["Mn", "4c", 0, 0.2223, 0.25], ["B", "8e", 0.293, 0, 0], ["B", "8g", 0.1194, 0.7966, 0.25], ["O", "4c", 0, 0.9015, 0.25], ["O", "8g", 0.2156, 0.9737, 0.25], ["O", "16h", 0.1331, 0.3222, 0.5234]], "relaxed_in": "r²SCAN+U (U = 1.7 eV on Mn)", "starting_structure": "a calculated one from the Materials Project"}, "values": {"electronic_permittivity": 3.08, "refractive_index": 1.75, "principal_refractive_indices": [1.74, 1.748, 1.773], "birefringence": 0.033, "reflectance_below_the_gap": 0.075, "electronic_polarisability_Å3_per_formula_unit": 9.17, "electronic_permittivity_tensor": [[3.03, 0, 0], [0, 3.06, 0], [0, 0, 3.14]], "born_charges_e": [{"site": "Mn", "mean": 2.43, "tensor": [[2.54, 0, 0], [0, 2.14, 0], [0, 0, 2.61]]}, {"site": "B1", "mean": 2.55, "tensor": [[2.2, 0, 0], [0, 2.78, -0.14], [0, 0.09, 2.68]]}, {"site": "B2", "mean": 2.53, "tensor": [[2.6, 0.02, 0], [-0.01, 2.56, 0], [0, 0, 2.43]]}, {"site": "O1", "mean": -1.84, "tensor": [[-2.42, 0, 0], [0, -1.76, 0], [0, 0, -1.33]]}, {"site": "O2", "mean": -1.82, "tensor": [[-1.83, -0.53, 0], [-0.49, -1.54, 0], [0, 0, -2.1]]}, {"site": "O3", "mean": -1.78, "tensor": [[-1.52, -0.5, -0.05], [-0.55, -1.99, 0.35], [0.03, 0.44, -1.83]]}]}, "ground_state": {"method": "r²SCAN+U", "program": "dft", "energy_above_hull_meV_per_atom": 31, "magnetic_order": "antiferromagnetic"}, "notes_on_the_results": {"notes": ["The remaining notes are on the crystal's structure and ground state.", "The crystal lies 31 meV per atom above another structure of this formula, one from the Materials Project in space group Pbca."]}, "run_times": {"this_property": ["HSE06 single point (48 atoms, 8 k-points, spin-polarised): 2.1 min on 16 vCPUs (AMD EPYC).", "HSE06 DFPT permittivity and Born charges with their ground state (48 atoms, 8 k-points, spin-polarised): 10 min on 32 vCPUs (AMD EPYC).", "Together these used 6.1 vCPU-hours."]}}